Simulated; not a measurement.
{"formula": "C11H13BrN2O2S2", "space_group": "P-1", "property": "effective masses", "method": {"name": "r²SCAN+rVV10 without spin–orbit coupling or phonons, as the bare bands' conductivity masses, averaged over each edge's carriers at 300 K", "program": "The DFT code and BoltzTraP2 26.3.1"}, "notes": ["A carrier's mass is the harmonic mean over directions.", "The distance to the next band is the least at one k-point, among the states within 0.1 eV of the edge.", "Coordinates of k are in the reciprocal axes of the conventional cell.", "The remaining notes are on the crystal's structure and ground state.", "In a crystal of molecules, the gap in r²SCAN+rVV10 was typically 35 to 45% narrower than by G₀W₀ in our tests."], "caution": "Some of these results are doubtful; see the notes after them.", "structure": {"cell": {"a": 5.189, "b": 11.38, "c": 12.393, "alpha": 103.88, "beta": 101.03, "gamma": 103.59}, "sites": [["C", "2i", 0.0045, 0.261, 0.0698], ["C", "2i", 0.0318, 0.7235, 0.5313], ["C", "2i", 0.1351, 0.0784, 0.3633], ["C", "2i", 0.2193, 0.3399, 0.8995], ["C", "2i", 0.239, 0.229, 0.9239], ["C", "2i", 0.3309, 0.3743, 0.8142], ["C", "2i", 0.3703, 0.1511, 0.8607], ["C", "2i", 0.4119, 0.6598, 0.3338], ["C", "2i", 0.465, 0.0284, 0.1596], ["C", "2i", 0.4632, 0.3003, 0.751], ["C", "2i", 0.4789, 0.1872, 0.7763], ["H", "2i", 0.0575, 0.7892, 0.8707], ["H", "2i", 0.0603, 0.0963, 0.2824], ["H", "2i", 0.1086, -0.0224, 0.3497], ["H", "2i", 0.1422, 0.3554, 0.1184], ["H", "2i", 0.1194, 0.4, 0.9466], ["H", "2i", 0.1756, 0.7316, 0.9873], ["H", "2i", 0.1578, 0.5749, 0.4555], ["H", "2i", 0.2532, 0.9712, 0.1444], ["H", "2i", 0.3502, 0.1321, 0.4021], ["H", "2i", 0.4163, 0.5674, 0.3431], ["H", "2i", 0.4187, 0.8701, 0.2725], ["H", "2i", 0.4397, 0.9297, 0.7479], ["H", "2i", 0.4643, 0.1013, 0.117], ["O", "2i", 0.1438, 0.1876, 1.0056], ["O", "2i", 0.3811, 0.0466, 0.8927], ["N", "2i", 0.1675, 0.6682, 0.4626], ["N", "2i", 0.2927, 0.7271, 0.395], ["S", "2i", 0.067, 0.882, 0.5388], ["S", "2i", 0.151, 0.3565, 0.398], ["Br", "2i", 0.2868, 0.5263, 0.7847]], "relaxed_in": "r²SCAN+rVV10", "starting_structure": "a measured one from the Crystallography Open Database"}, "values": {"electron_mass_mₑ": 3.8, "electron_masses_by_direction_mₑ": {"at 9° from b": 2.7, "at 22° from a": 2.9, "at 19° from the normal to the ab plane": 11}, "electron_density_of_states_mass_mₑ": 4.6, "effective_density_of_conduction_states_at_300_K_per_cm3": 2.5e+20, "conduction_bottom_at": "near k = (−0.41, 0.58, 0.46)", "distance_to_the_next_conduction_band_eV": 0.03, "hole_mass_mₑ": 7.3, "hole_masses_by_direction_mₑ": {"at 17° from c": 3.2, "at 25° from the normal to the bc plane": 12, "normal to the ac plane": 48}, "hole_density_of_states_mass_mₑ": 9.1, "effective_density_of_valence_states_at_300_K_per_cm3": 6.9e+20, "valence_top_at": "zone-boundary point k = (0.5, 0, 0)", "distance_to_the_next_valence_band_eV": 0.01}, "ground_state": {"method": "r²SCAN+rVV10", "program": "dft", "energy_above_hull_meV_per_atom": 305, "magnetic_order": "none"}, "notes_on_the_results": {"notes": ["HSE06 puts the valence top at Γ, so the holes' masses may differ from these.", "The remaining notes are on the crystal's structure and ground state.", "Its volume ends 6% smaller than in the measured structure from which it began. The calculation leaves out thermal and zero-point expansion."], "on_the_method": {"known_error": "We have no test on crystals of molecules or on bands as narrow as its electrons' and holes', whose masses depend strongly on the functional, and whose real carriers often hop as small polarons."}}, "run_times": {"this_property": ["r²SCAN+rVV10 single point with band energies, 6 runs (62 atoms, 16 k-points): from 7 s (bands at 1 k-point) to 97 s (bands at 301 k-points) on 16 vCPUs, summing to 3.8 min.", "BoltzTraP2, band interpolation and Boltzmann transport (62 atoms, 5 bands, 379 irreducible k-points): 4 s on 4 vCPUs (Intel Xeon).", "Together these used 61 vCPU-minutes."]}}